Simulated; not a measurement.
{"material": "amorphous SiO₂/largely crystalline HfO₂ with an oxide layer of 75% Ce and 25% Sc", "family": "dipole layers between amorphous silica and largely crystalline hafnia", "design": {"dopant": "Ce", "codopant": "Sc", "share": 25}, "added_cations_1e14_per_cm2": {"Ce": 5.44, "Sc": 1.81}, "method": "Learned potentials made this structure. NEP89 quenched the two films, and PET-MAD relaxed them, and then, with every mass set to 25 u, melted the middle of the stack at 5000 K, held it at 3200 K for 4.5 ps, cooled it to 1400 K in 9 ps and then to 100 K, and relaxed it. r²SCAN at 500 eV (PAW, Γ point, dipole correction) then relaxed it for up to 12 steps, towards 0.12 eV/Å. Atoms tagged 0 stayed where the potentials put them, and those tagged 2 moved as one body. The undoped stacks' and crystalline oxides' values were calculated beforehand in the DFT code, with the same PAW files. A threshold shift is the vacuum step of a blank, which is the same stack with a layer of HfO₂, less this stack's.", "check_against_measurements": "This method missed its check: for six elements, differences between mean shifts were 0.32 V off, where 0.25 was allowed and predicting no change gives 0.44. That supports a large change's direction, and not its size. The other quantities are unchecked. No measured shift was compared for Ce. Measured with Sc alone, in other stacks: −0.05 V for a whole film of its oxide, with fixed charge taken out (Adachi et al., ECS Transactions 11(4), 157, 2007).", "limits": "There is no silicon channel, gate metal or fixed charge, and the layer was put at the interface by hand. The potentials have no explicit long-range electrostatics. PET-MAD's energies favour large dipoles more than r²SCAN's do, so it probably exaggerates differences between layers. The slab's free faces can set its gap. The melt's height is fixed by an assumed volume for each oxide, which the added thickness mostly repeats.", "note": "This is one small glass. Its step scatters from glass to glass by 0.6 to 1.2 V, depending on the layer, so only the mean of many is a prediction. A state's shares are as the DFT code divides it among the atoms, and another division would give other shares.", "zero_of_the_shifts": "The blank only adds HfO₂ to HfO₂, which should shift nothing, yet its vacuum step lies 0.26 ± 0.05 V from that of the stack with no layer, for an unknown cause. So the zero of these shifts is unsure by about that much, and those from the blank were mostly more negative than the measured ones.", "threshold_shift_of_all_cells_V": {"mean": -0.376, "standard_error": 0.057, "cells": 125, "mean_from_the_stack_with_no_layer": -0.111}, "r2SCAN": {"vacuum_step_hafnia_less_silica_eV": -2.252, "slab_gap_eV": 1.135, "highest_filled_state_shares": {"O": 0.92, "Si": 0.01, "Hf": 0.01, "Sc": 0.0, "Ce": 0.05}, "lowest_empty_state_shares": {"O": 0.03, "Si": 0.0, "Hf": 0.0, "Sc": 0.0, "Ce": 0.96}, "threshold_shift_V": 1.254, "largest_force_left_eV_per_angstrom": 0.09, "dopants": {"Ce": {"effective_coordination_number": 4.47, "oxygen_bond_angstrom": 2.21, "share_of_its_oxygens_on_Si": 0.31, "share_of_its_oxygens_on_Hf": 0.69}, "Sc": {"effective_coordination_number": 4.23, "oxygen_bond_angstrom": 2.041, "share_of_its_oxygens_on_Si": 0.44, "share_of_its_oxygens_on_Hf": 0.56}}, "Si_O_Si_bridges": 38, "oxygens_on_one_Si": 20, "O_O_bonds": 0}, "structure_from_the_learned_potentials": {"cell_angstrom": [10.5, 10.5, 30.0], "elements": "O O Si Si Si Si O Si O O O Si O O O O O O O O Si Si Si Si O O O O O O O Si O O O O O O Si O Si O O O Si Si Si Si O O Si Si Si O O O Si O O O O O O Si Si Si O O O O O O Hf O O O Hf O Hf O O Hf Hf O Hf O O O O Hf O Hf Hf O O O O O O O O O O O O O O O O Hf O O Hf Hf O Hf O O O O Hf Hf Hf O Hf Hf Hf Hf O O O O O O Hf O O O O Hf Hf O O Hf O O O Sc Ce O O Ce Ce O O O O O Ce Sc O O Ce O O Ce O", "tags": "01000011111001110101001001000010001001101101101111101111101100010011000011211122222122212221112211222121211111121222211212121221121122211211212111111111111111111111111", "positions_angstrom": [[1.488, 1.186, 7.253], [3.598, 1.275, 10.39], [5.208, 3.607, 6.598], [2.001, 6.512, 8.818], [0.108, 1.765, 7.948], [2.524, 10.424, 7.028], [8.196, 6.053, 11.427], [8.363, 3.555, 13.596], [5.502, 0.368, 13.364], [1.972, 2.548, 15.028], [9.715, 3.828, 14.426], [10.142, 4.735, 8.248], [2.964, 9.984, 8.546], [0.802, 2.01, 12.867], [5.254, 9.516, 10.122], [3.617, 6.55, 15.046], [0.076, 7.246, 5.454], [5.789, 5.604, 17.025], [6.92, 10.474, 6.466], [0.226, 6.484, 19.282], [5.449, 0.636, 6.8], [6.545, 5.991, 6.739], [4.401, 4.579, 11.951], [3.738, 6.014, 6.462], [5.057, 3.62, 8.214], [6.853, 4.05, 10.152], [7.717, 6.801, 5.983], [5.443, 2.107, 6.121], [2.614, 6.814, 5.63], [1.752, 9.341, 6.096], [2.095, 6.975, 10.355], [5.653, 4.68, 9.277], [9.348, 0.839, 7.439], [1.266, 7.563, 7.822], [8.714, 9.776, 15.335], [9.539, 5.99, 7.427], [3.376, 6.123, 8.047], [4.017, 8.65, 13.403], [8.676, 7.584, 11.721], [9.103, 8.836, 6.569], [4.114, 10.226, 13.83], [0.421, 1.803, 9.54], [10.342, 3.314, 7.468], [8.523, 3.484, 11.968], [3.587, 7.095, 13.541], [9.23, 7.217, 6.383], [1.613, 1.252, 14.101], [4.796, 9.985, 16.708], [4.502, 5.006, 10.352], [9.269, 4.459, 9.562], [8.242, 4.574, 10.788], [4.172, 0.146, 9.425], [1.074, 6.714, 11.62], [10.213, 7.458, 15.29], [7.622, 8.498, 10.934], [10.282, 7.672, 11.335], [8.816, 8.195, 14.846], [7.96, 9.428, 8.663], [0.511, 5.223, 11.935], [7.189, 0.643, 10.743], [6.523, 4.466, 6.172], [3.907, 4.44, 6.034], [3.986, 0.092, 6.28], [6.96, 9.702, 10.057], [1.427, 7.761, 6.206], [8.323, 10.082, 7.237], [4.499, 6.029, 12.702], [1.196, 1.347, 18.109], [5.176, 6.732, 6.272], [1.083, 5.178, 8.858], [6.45, 5.825, 8.39], [5.37, 0.556, 8.419], [0.511, 8.018, 20.497], [5.734, 5.73, 20.829], [7.505, 4.202, 22.724], [5.041, 8.416, 16.547], [3.933, 9.459, 19.898], [9.28, 0.4, 20.958], [7.506, 7.983, 24.103], [0.51, 6.736, 22.521], [4.005, 4.208, 22.733], [5.756, 5.318, 23.007], [4.003, 7.986, 24.108], [4.488, 7.723, 19.036], [5.756, 0.074, 23.015], [0.505, 4.207, 22.733], [9.255, 1.437, 24.496], [1.808, 2.926, 20.351], [2.254, 1.442, 24.503], [4.005, 2.738, 24.127], [5.755, 1.439, 24.493], [0.346, 6.528, 17.043], [3.985, 6.825, 17.007], [0.474, 4.285, 18.066], [2.255, 9.134, 24.54], [2.255, 3.886, 24.546], [0.913, 0.136, 15.014], [7.772, 2.028, 13.89], [9.252, 3.882, 24.545], [0.508, 9.461, 22.723], [3.998, 1.488, 22.54], [4.14, 2.46, 18.69], [2.254, 6.691, 24.486], [5.659, 10.085, 20.866], [7.504, 1.484, 22.538], [9.211, 5.057, 20.934], [2.075, 7.491, 17.286], [5.602, 2.934, 20.885], [9.259, 1.501, 16.879], [7.729, 1.052, 15.701], [7.114, 8.256, 19.106], [3.993, 6.737, 22.522], [7.329, 5.517, 15.803], [0.507, 7.984, 24.108], [5.757, 9.13, 24.535], [2.255, 0.08, 23.021], [7.505, 9.457, 22.717], [0.646, 9.702, 19.488], [3.644, 5.245, 18.543], [4.003, 9.461, 22.723], [0.625, 1.15, 20.035], [0.505, 2.737, 24.128], [7.628, 9.804, 20.231], [9.256, 6.687, 24.475], [0.505, 4.538, 20.066], [9.255, 5.318, 23.007], [2.255, 5.324, 23.012], [3.721, 2.336, 20.576], [9.761, 2.754, 19.632], [5.758, 3.884, 24.546], [7.398, 1.033, 19.278], [2.645, 0.482, 20.728], [5.753, 6.69, 24.474], [0.507, 1.489, 22.54], [7.505, 2.735, 24.124], [2.167, 5.38, 20.945], [9.883, 8.365, 17.634], [9.254, 9.127, 24.533], [6.148, 0.38, 16.61], [9.029, 3.392, 17.665], [9.257, 0.074, 23.016], [7.501, 4.103, 18.894], [7.503, 6.73, 22.519], [3.866, 6.296, 20.247], [8.629, 8.069, 13.248], [7.306, 4.687, 14.024], [2.019, 6.96, 12.964], [5.574, 3.684, 17.728], [1.841, 2.345, 11.034], [4.178, 3.535, 16.34], [2.581, 8.091, 20.648], [2.455, 3.168, 17.191], [1.218, 4.512, 13.932], [5.389, 3.375, 12.309], [3.859, 10.431, 15.44], [7.278, 3.164, 16.5], [3.994, 10.246, 18.113], [8.964, 5.346, 16.951], [0.296, 9.976, 16.954], [6.427, 1.684, 12.228], [9.016, 8.214, 20.779], [7.566, 7.396, 15.475], [7.636, 2.68, 20.58], [2.838, 0.586, 13.216], [2.877, 3.972, 12.187], [7.711, 6.501, 19.918], [1.417, 5.109, 15.89]]}, "structure_after_r2SCAN": {"cell_angstrom": [10.5, 10.5, 30.0], "elements": "O O Si Si Si Si O Si O O O Si O O O O O O O O Si Si Si Si O O O O O O O Si O O O O O O Si O Si O O O Si Si Si Si O O Si Si Si O O O Si O O O O O O Si Si Si O O O O O O Hf O O O Hf O Hf O O Hf Hf O Hf O O O O Hf O Hf Hf O O O O O O O O O O O O O O O O Hf O O Hf Hf O Hf O O O O Hf Hf Hf O Hf Hf Hf Hf O O O O O O Hf O O O O Hf Hf O O Hf O O O Sc Ce O O Ce Ce O O O O O Ce Sc O O Ce O O Ce O", "tags": "01000011111001110101001001000010001001101101101111101111101100010011000011211122222122212221112211222121211111121222211212121221121122211211212111111111111111111111111", "positions_angstrom": [[1.488, 1.186, 7.253], [3.647, 1.288, 10.41], [5.208, 3.607, 6.598], [2.001, 6.512, 8.818], [0.108, 1.765, 7.948], [2.524, 10.424, 7.028], [8.122, 6.054, 11.362], [8.28, 3.545, 13.57], [5.356, 0.424, 13.392], [1.754, 2.516, 14.994], [9.628, 3.775, 14.423], [10.142, 4.735, 8.248], [2.964, 9.984, 8.546], [0.653, 2.006, 12.798], [5.218, 9.501, 10.108], [3.415, 6.549, 14.984], [0.076, 7.246, 5.454], [5.521, 5.561, 16.981], [6.92, 10.474, 6.466], [0.01, 6.405, 19.222], [5.449, 0.636, 6.8], [6.545, 5.991, 6.739], [4.296, 4.602, 11.908], [3.738, 6.014, 6.462], [5.057, 3.62, 8.214], [6.828, 4.008, 10.153], [7.717, 6.801, 5.983], [5.443, 2.107, 6.121], [2.614, 6.814, 5.63], [1.752, 9.341, 6.096], [2.046, 6.983, 10.358], [5.653, 4.68, 9.277], [9.348, 0.839, 7.439], [1.266, 7.563, 7.822], [8.509, 9.756, 15.274], [9.539, 5.99, 7.427], [3.376, 6.123, 8.047], [3.894, 8.685, 13.369], [8.593, 7.578, 11.668], [9.103, 8.836, 6.569], [3.96, 10.257, 13.807], [0.409, 1.777, 9.543], [10.342, 3.314, 7.468], [8.518, 3.506, 11.958], [3.435, 7.137, 13.495], [9.23, 7.217, 6.383], [1.417, 1.235, 14.05], [4.571, 9.962, 16.672], [4.482, 5.024, 10.328], [9.26, 4.44, 9.554], [8.219, 4.564, 10.763], [4.172, 0.146, 9.425], [0.976, 6.761, 11.587], [10.009, 7.473, 15.296], [7.547, 8.511, 10.915], [10.19, 7.708, 11.267], [8.614, 8.177, 14.801], [7.96, 9.428, 8.663], [0.407, 5.283, 11.951], [7.117, 0.656, 10.732], [6.523, 4.466, 6.172], [3.907, 4.44, 6.034], [3.986, 0.092, 6.28], [6.92, 9.713, 10.028], [1.427, 7.761, 6.206], [8.323, 10.082, 7.237], [4.329, 6.052, 12.663], [0.931, 1.255, 18.034], [5.176, 6.732, 6.272], [1.083, 5.178, 8.858], [6.45, 5.825, 8.39], [5.37, 0.556, 8.419], [0.227, 7.945, 20.451], [5.436, 5.626, 20.725], [7.215, 4.085, 22.642], [4.788, 8.389, 16.524], [3.647, 9.38, 19.829], [8.998, 0.286, 20.875], [7.216, 7.866, 24.021], [0.22, 6.619, 22.439], [3.716, 4.091, 22.651], [5.466, 5.202, 22.925], [3.714, 7.869, 24.026], [4.208, 7.663, 18.981], [5.466, -0.042, 22.933], [0.216, 4.09, 22.651], [8.965, 1.32, 24.413], [1.536, 2.835, 20.271], [1.964, 1.325, 24.421], [3.715, 2.621, 24.045], [5.466, 1.322, 24.411], [0.111, 6.498, 17.023], [3.698, 6.803, 16.947], [0.204, 4.194, 17.994], [1.966, 9.017, 24.458], [1.965, 3.77, 24.464], [0.693, 0.084, 14.878], [7.636, 2.032, 13.818], [8.962, 3.765, 24.463], [0.218, 9.344, 22.641], [3.708, 1.372, 22.458], [3.904, 2.497, 18.64], [1.964, 6.575, 24.404], [5.372, 9.996, 20.787], [7.214, 1.367, 22.456], [8.92, 4.955, 20.841], [1.79, 7.575, 17.181], [5.327, 2.808, 20.903], [9.01, 1.446, 16.8], [7.491, 1.02, 15.605], [6.802, 8.163, 19.031], [3.704, 6.62, 22.44], [7.086, 5.521, 15.754], [0.217, 7.867, 24.026], [5.468, 9.013, 24.453], [1.966, -0.037, 22.938], [7.216, 9.34, 22.634], [0.385, 9.61, 19.445], [3.221, 5.258, 18.429], [3.714, 9.344, 22.641], [0.349, 1.057, 19.95], [0.215, 2.62, 24.045], [7.337, 9.71, 20.138], [8.967, 6.57, 24.393], [0.228, 4.445, 19.992], [8.966, 5.201, 22.925], [1.965, 5.207, 22.93], [3.452, 2.246, 20.507], [9.487, 2.665, 19.547], [5.469, 3.767, 24.464], [7.123, 0.923, 19.194], [2.364, 0.394, 20.648], [5.464, 6.573, 24.391], [0.217, 1.372, 22.458], [7.215, 2.618, 24.041], [1.89, 5.264, 20.88], [9.593, 8.316, 17.614], [8.964, 9.01, 24.451], [5.927, 0.35, 16.56], [8.78, 3.321, 17.585], [8.967, -0.043, 22.934], [7.215, 3.986, 18.806], [7.214, 6.614, 22.437], [3.551, 6.224, 20.161], [8.532, 8.019, 13.206], [7.238, 4.697, 13.984], [1.871, 7.052, 12.942], [5.356, 3.588, 17.566], [1.824, 2.244, 11.048], [3.924, 3.487, 16.239], [2.293, 7.988, 20.585], [2.196, 3.124, 17.161], [1.103, 4.533, 13.906], [5.278, 3.415, 12.325], [3.638, 10.429, 15.406], [7.045, 3.119, 16.385], [3.768, 10.237, 18.078], [8.698, 5.321, 16.914], [0.088, 9.871, 16.848], [6.276, 1.697, 12.177], [8.708, 8.073, 20.686], [7.34, 7.389, 15.401], [7.352, 2.59, 20.505], [2.687, 0.623, 13.162], [2.767, 3.969, 12.1], [7.401, 6.4, 19.834], [1.251, 5.124, 15.892]]}, "run_times": ["melt and quench of 2 cells with the learned potential PET-MAD, 64 runs (167 atoms): 2,553 to 7,236 s each on 4 vCPUs (AMD EPYC, Intel Xeon).", "r²SCAN relaxation, 128 runs (167 atoms): 514 to 8,829 s each on 16 vCPUs (AMD EPYC, Intel Xeon).", "HSE06 single point, 4 runs (167 atoms): 463 to 1,348 s each on 16 vCPUs (AMD EPYC, Intel Xeon)."]}